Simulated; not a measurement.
{"formula": "LaCoSn5", "space_group": "P4/mmm", "property": "Mössbauer parameters", "of": {"nucleus": "119Sn"}, "method": {"name": "r²SCAN", "program": "dft", "known_error": "In our tests its isomer shifts missed 27 measured ones by 0.12 mm/s on average, and its splittings were typically a quarter off, and too large for tin(II)."}, "notes": ["The parameters are for atoms at rest. Velocities are for the γ ray of 23.87 keV. The splitting has the sign of eQVzz, for the excited level's tabulated quadrupole moment Q of −132 mb (Stone, IAEA, INDC(NDS)-0833, 2021). A site's number counts its element's sites in the structure's order.", "The hyperfine field rests on the calculated magnetic order, leaves out its orbital and dipolar parts, and isn't given as a value. At Sb in Pd₂MnSb it was 15% too large (Phys. Rev. C 13, OSTI 7362589).", "The isomer shift is against CaSnO₃ or SnO₂, from the density at the nucleus by a straight line that is fitted to the measured shifts of 27 sites. How well it ranks similar crystals hasn't been tested.", "Spin–orbit coupling is left out, which can move the gradients at and beside Sn. In our tests it moved some heavy elements' by next to nothing, and Bi's in Bi₂Se₃ by over half.", "The gradients are those of the magnetic state, whose order, uneven filling of the orbitals or slight distortion can give a site a gradient or an asymmetry that the structure's symmetry forbids.", "The remaining notes are on the crystal's structure and ground state.", "r²SCAN puts the magnetic metals Cr, Fe and Co too low in energy beside many of their compounds, so one that has been made can seem unstable, most of all where that element is among its competing phases. r²SCAN puts grey tin, the reference for Sn, about 0.1 eV per atom too far below white tin, the metal (against the real difference in Mehl et al., arXiv:2010.07168). So a metal's formation energy can be about 0.1 eV too high for each Sn atom, as our fit to measured intermetallics also finds, with a wide scatter. That changes its energy above the hull only where elemental Sn is a competing phase.", "r²SCAN can give a metal moments that are too large, or that the real one lacks, and can choose the wrong order."], "values": {"sites": {"Sn1": {"isomer_shift_mm_per_s": 2.61, "quadrupole_splitting_mm_per_s": -1.88, "Vzz_1e21_V_per_m2": 22.7, "asymmetry": 0.05, "Vzz_axis": "along c", "contact_hyperfine_field_T": null}, "Sn2": {"isomer_shift_mm_per_s": 2.24, "quadrupole_splitting_mm_per_s": -1.4, "Vzz_1e21_V_per_m2": 16.8, "asymmetry": 0.13, "Vzz_axis": "at right angles to c", "contact_hyperfine_field_T": null}}, "mean_isomer_shift_mm_per_s": 2.31}, "structure": {"cell": {"a": 4.642, "c": 7.865}, "sites": [["La", "1a", 0, 0, 0], ["Co", "1b", 0, 0, 0.5], ["Sn", "1c", 0.5, 0.5, 0], ["Sn", "4i", 0, 0.5, 0.313]], "relaxed_in": "r²SCAN", "starting_structure": "a calculated one from the Alexandria database"}, "ground_state": {"method": "r²SCAN", "program": "dft", "energy_above_hull_meV_per_atom": 85, "magnetic_order": "antiferromagnetic"}, "notes_on_the_results": {"notes": ["At Sn1 the calculation gives a contact hyperfine field of zero.", "At Sn2 the calculation gives a contact hyperfine field of size 0.0 to 22.3 T.", "By Löwdin's projections, Sn1's valence shell holds 1.52 s and 2.50 p electrons, of which the p orbital along the axis of Vzz holds 0.69 electrons, and the two across it 0.90 each on average; Sn2's valence shell holds 1.48 s and 2.60 p electrons, of which the p orbital along the axis of Vzz holds 0.76 electrons, and the two across it 0.92 each on average. These counts move charge from anions to cations, so they compare only between sites with like neighbours, and to about 0.03 electron. In our tests such counts followed large changes of a gradient, but not always those of about 10%. In a few test crystals an s electron was worth about +3.6 mm/s of shift, and a p electron −0.4."]}, "run_times": {"this_property": ["r²SCAN single point with electric field gradients, 2 runs (14 atoms, spin-polarised): 66 s (270 k-points) and 77 s (540 k-points) on 16 vCPUs (Intel Xeon).", "r²SCAN single point (14 atoms, 256 k-points, spin-polarised): 1.7 min on 16 vCPUs (Intel Xeon).", "Together these used 66 vCPU-minutes."]}}